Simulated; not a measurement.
{"formula": "Sr2SeBr2", "space_group": "R-3m", "property": "relaxed structure and formation energy", "method": {"name": "r²SCAN+rVV10", "program": "dft", "known_error": "On layered crystals in our tests, it missed measured formation enthalpies by 0.08 eV per atom and volumes by 1.9% on average. Its competing phases and elements may have used any of our builds. Put on one zero, their energies agreed within 0.13 meV per atom in nine of ten, but about one magnetic run in fifty ended in another state."}, "notes": ["A learned potential took the relaxation's first steps, and DFT finished it. No distortion of lower symmetry was looked for, except any that an order of spins or orbitals brings, so the crystal may be unstable against one.", "The hull is built from a list of measured and predicted phases of these elements, in the same method. Most of those were relaxed by a learned potential and then loosely by DFT, which in a few left the potential's cell as it was.", "The formation energy is relative to fcc Sr (ferromagnetic in r²SCAN+rVV10, unlike the real metal; the moments lower that metal by about 8 meV per Sr atom), trigonal Se and solid Br₂.", "The gap in r²SCAN+rVV10 is typically 20 to 30% too narrow, by our tests."], "structure": {"cell": {"a": 4.47, "c": 29.426}, "sites": [["Sr", "6c", 0, 0, 0.3942], ["Se", "3a", 0, 0, 0], ["Br", "6c", 0, 0, 0.2183]], "relaxed_in": "r²SCAN+rVV10", "before_relaxation": {"source": "a calculated one from the Alexandria database", "space_group": "R-3m", "cell": {"a": 4.521, "c": 31.569}, "sites": [["Sr", "6c", 0, 0, 0.3906], ["Se", "3a", 0, 0, 0], ["Br", "6c", 0, 0, 0.2253]]}}, "values": {"formation_energy_eV_per_atom": -2.368, "energy_above_hull_meV_per_atom": 41, "cohesive_energy_eV_per_atom": 4.28, "band_gap_eV": 3.83, "gap_is_direct": false, "least_direct_gap_eV": 4.23, "density_g_per_cm3": 4.05, "volume_Å3_per_atom": 33.94, "magnetic_order": "none", "dimensions_of_bonding": 2, "is_polar": false, "nearest_neighbours_Å": {"Sr–Br": 3.03, "Sr–Se": 3.14}, "neighbours": {"Sr": "3 Br at 3.03 Å and 3 Se at 3.14 Å [SrBr₃Se₃ octahedron, angles 87 to 95°]", "Se": "6 Sr at 3.14 Å", "Br": "3 Sr at 3.03 Å"}, "lowest_mixture_of_other_formulas": [{"formula": "SrBr2", "space_group": "P4/n", "share_of_atoms": 0.6, "formation_energy_eV_per_atom": -2.424, "structure_is_from": "the Materials Project"}, {"formula": "SrSe", "space_group": "Fm-3m", "share_of_atoms": 0.4, "formation_energy_eV_per_atom": -2.388, "structure_is_from": "the Materials Project"}], "energy_above_that_mixture_meV_per_atom": 41}, "notes_on_the_results": {"notes": ["Through its 3 Se and 3 Br, Sr shares edges with 9 Sr, and corners with 3 Sr (Sr–Se–Sr 180°).", "The strongest bonds, judged by their lengths, form layers, and the shortest contact between those is Br–Br at 3.99 Å.", "Another structure of this formula, one from Alexandria in space group P-3m1, lies 4 meV per atom below the crystal, which counts as a tie, and has nearly the same volume.", "No moments survive from a start with parallel spins.", "The band gap is indirect, from Γ to the zone-boundary point k = (0, 0.5, 1). The least direct gap lies at the zone-boundary point k = (0, 0.5, 1). Here k is in the reciprocal axes of the conventional cell."]}, "run_times": {"relaxation_and_ground_state": ["The learned potential PET-MAD, first guess at the structure, which DFT may not use (5 atoms): 14 s on 4 vCPUs (AMD EPYC).", "r²SCAN+rVV10 single point (5 atoms, 50 k-points, spin-polarised): 6 s on 4 vCPUs (AMD EPYC).", "r²SCAN+rVV10 relaxation, 2 runs (5 atoms, 50 k-points): 6 s (2 steps) and 9 s (7 steps) on 4 vCPUs (AMD EPYC).", "r²SCAN+rVV10 relaxation (5 atoms, 338 k-points, 3 steps): 7 s on 16 vCPUs (AMD EPYC).", "r²SCAN+rVV10 single point with band energies, 2 runs (5 atoms, 50 k-points): 6 s (bands at 49 k-points) and 6 s (bands at 13 k-points) on 4 vCPUs (AMD EPYC).", "Together these used 5.0 vCPU-minutes."]}}